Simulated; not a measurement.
{"formula": "Tl2TeI6", "space_group": "P2_1/c", "property": "a U for most anions' p and metals' d shells, and the gap", "method": {"name": "ACBN0, starting from the crystal as relaxed in r²SCAN+rVV10", "program": "Octopus 16.4; Quantum ESPRESSO 7.5", "run_in": "PBEsol+U by ACBN0", "as_run": ["Octopus calculated a U, less its J, for each shell below, from its own orbitals and occupations by ACBN0, self-consistently in PBEsol, without spin or spin–orbit coupling and with no atom moved."], "by_quantity": ["band gap: PBEsol with ACBN0's U's"], "in_general": "ACBN0 gives most anions' p shells and most metals' filled or filling d shells a U, from their Hartree–Fock energy, self-consistently in PBEsol without spin–orbit coupling. Its orbitals aren't orthogonalised, which can change gaps by 1 eV. A magnet starts from its ground state's order, and its orbitals' states aren't searched. On 67 crystals, four magnetic, our tests missed measured gaps by 0.5 eV on average, and by up to 2.4. Octopus calculates the U's and the bands, and Quantum ESPRESSO checks the gap with the same U's. Our own scripts read the gaps from them."}, "notes": ["Octopus calculated a U, less its J, for each shell below, from its own orbitals and occupations by ACBN0, self-consistently in PBEsol, without spin or spin–orbit coupling and with no atom moved.", "The band edges were sought on the k-mesh, and at the ground state's own edges and nearest valleys."], "structure": {"cell": {"a": 7.682, "b": 8.34, "c": 13.541, "beta": 123.75}, "sites": [["Tl", "4e", 0.2903, 0.096, 0.753], ["Te", "2a", 0, 0, 0], ["I", "4e", 0.1619, 0.0061, 0.2553], ["I", "4e", 0.2266, 0.6947, 0.0394], ["I", "4e", 0.3616, 0.1917, 0.0443]], "relaxed_in": "r²SCAN+rVV10", "starting_structure": "a measured one from the Crystallography Open Database"}, "values": {"band_gap_by_ACBN0_in_eV": 1.84, "mean_U_of_the_most_electronegative_anion's_p_shell_by_ACBN0_in_eV": 3.9}, "notes_on_the_results": {"notes": ["Hubbard U: Tl 5d 13.92, I1 5p 3.85, I2 5p 3.96, I3 5p 3.88 and Te 5p 0.49 eV. No other shell gets one. A state counts towards a U by its share on that shell, so the U is smaller, often by half, where the shell's band mixes with another.", "Band gap: those U's give 1.84 eV (Quantum ESPRESSO, which checks it, gives 1.84 eV). It is indirect, and the least direct one is 1.94 eV. In plain PBEsol, on the same structure, the gap is 1.45 eV."]}, "run_times": {"this_calculation": ["Octopus, PBEsol ACBN0 self-consistent DFT+U ground state with a second run without U (18 atoms, 2×2×2 k-mesh, 46×50×66 real-space grid): 1.9 h on 32 vCPUs (Intel Xeon)."]}}